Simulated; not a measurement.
{"formula": "Rb4LiCu3F12", "space_group": "I4/mmm", "property": "relaxed structure and formation energy", "method": {"name": "r²SCAN", "program": "dft", "known_error": "On oxides and halides in our tests, it missed measured formation enthalpies by 0.07 eV per atom and volumes by 1% on average. Its competing phases and elements may have used any of our builds. Put on one zero, their energies agreed within 0.13 meV per atom in nine of ten, but about one magnetic run in fifty ended in another state."}, "notes": ["A learned potential took the relaxation's first steps, and DFT finished it. No distortion of lower symmetry was looked for, except any that an order of spins or orbitals brings, so the crystal may be unstable against one.", "The hull is built from a list of measured and predicted phases of these elements, in the same method. Most of those were relaxed by a learned potential and then loosely by DFT, which in a few left the potential's cell as it was.", "In our tests the cohesive energies of 22 transition metals missed by 0.4 eV per atom on average, and a compound carries its elements' errors in proportion.", "A label such as Cu1 counts that element's sites, in the structure's order.", "The formation energy is relative to bcc Rb, bcc Li, fcc Cu and F₂ molecules.", "r²SCAN can choose the wrong magnetic order, or give one to a crystal that really has none."], "caution": "Some of these results are doubtful; see the notes after them.", "values": {"formation_energy_eV_per_atom": -2.498, "energy_above_hull_meV_per_atom": 0, "cohesive_energy_eV_per_atom": 3.84, "band_gap_eV": 0.44, "density_g_per_cm3": 4.67, "volume_Å3_per_atom": 13.64, "magnetic_order": "antiferromagnetic", "kind_of_order_is_decided_in_this_method": false, "net_moment_μB_per_formula_unit": 0.0, "dimensions_of_bonding": 3, "is_polar": false, "nearest_neighbours_Å": {"Cu–F": 1.88, "Li–F": 2.05, "Rb–F": 2.87}, "neighbours": {"Rb": "12 F (4 at 2.87, 4 at 2.88 and 4 at 2.93 Å) [RbF₁₂ cuboctahedron]", "Li": "6 F (2 at 2.05 and 4 at 2.26 Å) [LiF₆ octahedron, uneven bonds]", "Cu1": "6 F (2 at 1.92 and 4 at 1.96 Å) [CuF₆ octahedron]", "Cu2": "6 F (2 at 1.88, 2 at 1.99 and 2 at 2.19 Å) [CuF₆ octahedron, uneven bonds]", "F1 and F4": "2 Cu at 1.96 to 2.19 Å (180° apart) and 4 Rb at 2.87 to 2.93 Å", "F2 and F3": "1 Cu at 1.88 to 1.92 Å, 1 Li at 2.05 to 2.26 Å and 4 Rb at 2.88 to 2.93 Å"}, "shortest_distances_of_other_pairs_Å": {"Rb–Li": 3.54, "Rb–Cu": 3.54, "Rb–Rb": 3.97, "Li–Cu": 3.97, "Cu–Cu": 3.97}, "lowest_mixture_of_other_formulas": [{"formula": "RbCuF3", "space_group": "I4/mcm", "share_of_atoms": 0.5, "formation_energy_eV_per_atom": -2.38, "structure_is_from": "the Materials Project"}, {"formula": "Rb2CuF5", "space_group": "P4/mmm", "share_of_atoms": 0.4, "formation_energy_eV_per_atom": -2.444, "structure_is_from": "Alexandria"}, {"formula": "LiF", "space_group": "Fm-3m", "share_of_atoms": 0.1, "formation_energy_eV_per_atom": -3.171, "structure_is_from": "the Materials Project"}], "energy_above_that_mixture_meV_per_atom": -13}, "structure": {"cell": {"a": 8.29, "c": 7.94}, "sites": [["Rb", "8f", 0.25, 0.25, 0.25], ["Li", "2a", 0, 0, 0], ["Cu", "2b", 0, 0, 0.5], ["Cu", "4c", 0, 0.5, 0], ["F", "4d", 0, 0.5, 0.25], ["F", "4e", 0, 0, 0.2579], ["F", "8i", 0.273, 0, 0], ["F", "8j", 0.2638, 0.5, 0]], "relaxed_in": "r²SCAN", "before_relaxation": {"source": "a guess, made by putting other elements into another crystal's structure, and relaxing or resizing it with learned potentials", "space_group": "Im-3m", "cell": {"a": 8.125}, "sites": [["Rb", "8c", 0.25, 0.25, 0.25], ["Li", "2a", 0, 0, 0], ["Cu", "6b", 0, 0.5, 0.5], ["F", "12d", 0.25, 0, 0.5], ["F", "12e", 0.2672, 0, 0]]}}, "notes_on_the_results": {"notes": ["The crystal's relaxation began in space group Im-3m with 20 atoms in the primitive cell, and didn't keep that symmetry.", "Through its 6 F, Li shares corners with 6 Cu. Through its 6 F, each Cu shares corners with 2 Li and 4 Cu (Cu–F–Cu 180°). That count leaves out Rb.", "No other structure of this formula was found to lie lower.", "The magnetic order is undecided, since the states that were compared may fill their orbitals differently.", "Against the structure on which the magnetic orders were first compared, the lowest one's relaxation strains the crystal by up to 2.6% and shifts atoms by up to 0.11 Å.", "Whether the band gap is direct is left open, since the calculated cell, of 40 atoms, is nearly 8 copies of a smaller one, whose bands it folds together.", "Without a U, the gap in r²SCAN of a compound with moments on an open d shell can be several times too narrow."]}, "run_times": {"relaxation_and_ground_state": ["The learned potential PET-MAD, first guess at the structure, which DFT may not use (20 atoms): 16 s on 4 vCPUs (AMD EPYC).", "r²SCAN single point, 6 runs (20 atoms): from 6 s (5×5×5 k-mesh, light settings) to 29 s (128 k-points, spin-polarised, light settings) on 4 vCPUs, summing to 89 s.", "r²SCAN single point, 7 runs (spin-polarised): from 6 s (20 atoms, 7×7×7 k-mesh) to 24 s (40 atoms, 256 k-points) on 16 vCPUs, summing to 86 s.", "r²SCAN relaxation, 3 runs (spin-polarised): from 10 s (20 atoms, 6×6×6 k-mesh, 5 steps) to 40 s (40 atoms, 5×5×5 k-mesh, 6 steps) on 16 vCPUs, summing to 72 s.", "r²SCAN single point with band energies, 2 runs (40 atoms, 256 k-points, spin-polarised): 34 s (bands at 24 k-points) and 41 s (bands at 46 k-points) on 16 vCPUs (AMD EPYC).", "Together these used 69 vCPU-minutes."]}}